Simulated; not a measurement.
{"formula": "Cs3YF7", "space_group": "Cm", "property": "band gap", "method": {"name": "HSE06, without phonons or spin–orbit coupling", "program": "dft", "known_error": "We have no test on such magnets, and in our tests on 44 magnetic insulators of 3d metals HSE06 missed the measured gap by 0.7 eV on average."}, "notes": ["Coordinates of k are in the reciprocal axes of the conventional cell.", "The remaining notes are on the crystal's structure and ground state.", "r²SCAN can choose the wrong magnetic order, or give one to a crystal that really has none."], "caution": "The crystal's structure or ground state is in some doubt; see the notes after the results.", "values": {"band_gap_eV": 3.0, "gap_type": "direct", "valence_top_at": "zone-boundary point k = (0, 1, 0)", "conduction_bottom_at": "zone-boundary point k = (0, 1, 0)", "least_direct_gap_eV": 3.0, "sizes_of_the_largest_moments_within_atomic_spheres_μB": {"F": 0.48}}, "structure": {"cell": {"a": 9.814, "b": 10.204, "c": 6.702, "beta": 132.02}, "sites": [["Cs", "2a", 0, 0, 0], ["Cs", "4b", 0.0317, 0.2624, 0.531], ["Y", "2a", 0.4762, 0, 0.9759], ["F", "2a", 0.2066, 0, 0.5763], ["F", "2a", 0.3591, 0, 0.1586], ["F", "2a", 0.6433, 0, 0.872], ["F", "4b", 0.2317, 0.405, 0.3938], ["F", "4b", 0.4422, 0.2131, 0.9168]], "relaxed_in": "r²SCAN", "starting_structure": "a calculated one from the Alexandria database"}, "ground_state": {"method": "r²SCAN", "program": "dft", "energy_above_hull_meV_per_atom": 25, "band_gap_eV": 1.26, "magnetic_order": "ferromagnetic", "kind_of_order_is_decided_in_this_method": false}, "notes_on_the_results": {"notes": ["Both edges belong to the minority spin.", "The remaining notes are on the crystal's structure and ground state.", "The magnetic order is undecided, since the lowest states are too close to rank with confidence.", "The gap depends on the order: in r²SCAN and on the same k-points, another state, with opposed spins and no net moment, has a gap that is 0.06 eV wider."]}, "run_times": {"this_property": ["HSE06 single point with band energies (11 atoms, 3×3×3 k-mesh, bands at 5 k-points, spin-polarised): 38 s on 16 vCPUs (Intel Xeon)."]}}